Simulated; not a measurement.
{"formula": "NiSbTe3", "space_group": "C2/m", "property": "relaxed structure and formation energy", "method": {"name": "r²SCAN+rVV10", "program": "dft", "known_error": "On layered crystals in our tests, it missed measured formation enthalpies by 0.08 eV per atom and volumes by 1.9% on average. Its competing phases and elements may have used any of our builds. Put on one zero, their energies agreed within 0.13 meV per atom in nine of ten, but about one magnetic run in fifty ended in another state."}, "notes": ["The values with spin–orbit coupling rest on a further run, with no atom moved. All the others leave it out.", "The hull is built from a list of measured and predicted phases of these elements, in the same method. Most of those were relaxed by a learned potential and then loosely by DFT, which in a few left the potential's cell as it was.", "In our tests the cohesive energies of 22 transition metals missed by 0.4 eV per atom on average, and a compound carries its elements' errors in proportion.", "The states at the Fermi level are averaged over about 0.1 eV.", "A label such as Te1 counts that element's sites, in the structure's order.", "The formation energy is relative to ferromagnetic fcc Ni, rhombohedral Sb and trigonal Te.", "Our list of phases has no other structure of this formula, so none was compared."], "values": {"formation_energy_eV_per_atom": -0.101, "energy_above_hull_meV_per_atom": 100, "cohesive_energy_eV_per_atom": 3.14, "band_gap_eV": 0.0, "states_at_fermi_level_per_eV_per_atom": 0.51, "unenhanced_sommerfeld_coefficient_mJ_per_K2_per_mol_of_atoms": 1.2, "density_g_per_cm3": 7.0, "volume_Å3_per_atom": 26.71, "magnetic_order": "none", "formation_energy_with_spin_orbit_eV_per_atom": -0.098, "band_gap_with_spin_orbit_eV": 0.0, "states_at_fermi_level_with_spin_orbit_per_eV_per_atom": 0.54, "dimensions_of_bonding": 2, "is_polar": false, "nearest_neighbours_Å": {"Ni–Te": 2.58, "Sb–Te": 2.87}, "neighbours": {"Ni": "6 Te (2 at 2.58 and 4 at 2.59 Å) [NiTe₆ octahedron, angles 81 to 99°]", "Sb": "5 Te (2 at 2.87, 1 at 3.31 and 2 at 3.43 Å) and 1 Sb at 3.04 Å [1 more Te at 3.90 Å]", "Te1": "3 Ni (2 at 2.58 and 1 at 2.59 Å) and 1 Sb at 3.31 Å", "Te2": "1 Ni at 2.59 Å and 2 Sb at 2.87 Å", "Te3": "2 Ni at 2.59 Å (99° apart) and 2 Sb at 3.43 Å"}, "shortest_distances_of_other_pairs_Å": {"Ni–Ni": 3.92}, "lowest_mixture_of_other_formulas": [{"formula": "NiTe2", "space_group": "P-3m1", "share_of_atoms": 0.429, "formation_energy_eV_per_atom": -0.245, "structure_is_from": "the Materials Project"}, {"formula": "Sb2Te3", "space_group": "R-3m", "share_of_atoms": 0.429, "formation_energy_eV_per_atom": -0.128, "structure_is_from": "the Materials Project"}, {"formula": "Ni2SbTe2", "space_group": "P6_3/mmc", "share_of_atoms": 0.143, "formation_energy_eV_per_atom": -0.285, "structure_is_from": "the Materials Project"}], "energy_above_that_mixture_meV_per_atom": 100}, "structure": {"cell": {"a": 11.977, "b": 3.931, "c": 11.576, "beta": 101.46}, "sites": [["Ni", "4i", 0.2206, 0, 0.1372], ["Sb", "4i", 0.0148, 0, 0.6334], ["Te", "4i", 0.1559, 0, 0.9104], ["Te", "4i", 0.3093, 0, 0.3599], ["Te", "4i", 0.4108, 0, 0.8308]], "relaxed_in": "r²SCAN+rVV10", "before_relaxation": {"source": "a calculated one from the Alexandria database", "space_group": "C2/m", "cell": {"a": 12.027, "b": 3.961, "c": 11.791, "beta": 102.55}, "sites": [["Ni", "4i", 0.2173, 0, 0.1347], ["Sb", "4i", 0.013, 0, 0.6332], ["Te", "4i", 0.1566, 0, 0.9093], ["Te", "4i", 0.3083, 0, 0.3555], ["Te", "4i", 0.415, 0, 0.8346]]}}, "notes_on_the_results": {"notes": ["DFT reaches this structure both by itself and after a learned potential has taken the relaxation's first steps. No distortion of lower symmetry was looked for, except any that an order of spins or orbitals brings, so the crystal may be unstable against one.", "Through its 6 Te, Ni shares edges with 4 Ni and 3 Sb, and corners with 3 Sb. Through its 5 Te, Sb shares edges with 3 Ni and 2 Sb, and corners with 3 Ni.", "The strongest bonds, judged by their lengths, form layers, and the shortest contact between those is Sb–Te at 3.43 Å.", "Weak moments appear on a coarse mesh of k-points, but not on the finest."]}, "run_times": {"relaxation_and_ground_state": ["The learned potential PET-OMat, first guess at the structure, which DFT may not use (10 atoms): 9 s on 4 vCPUs (AMD EPYC).", "r²SCAN+rVV10 single point, 3 runs (10 atoms): from 17 s (120 k-points, light settings) to 23 s (40 k-points, spin-polarised) on 4 vCPUs (Intel Xeon), summing to 61 s.", "r²SCAN+rVV10 single point, 12 runs (spin-polarised, light settings): from 7 s (10 atoms, 144 k-points) to 36 s (20 atoms, 72 k-points) on 16 vCPUs, summing to 2.9 min.", "r²SCAN+rVV10 relaxation, 6 runs (10 atoms): from 10 s (80 k-points, 7 steps) to 79 s (160 k-points, spin-polarised, 15 steps) on 16 vCPUs, summing to 3.9 min.", "r²SCAN+rVV10 single point with band energies (10 atoms, 180 k-points, bands at 277 k-points): 24 s on 16 vCPUs (AMD EPYC).", "r²SCAN+rVV10 single point with density of states (10 atoms, 96 k-points, 768-point k-mesh for the density of states): 14 s on 16 vCPUs (AMD EPYC).", "r²SCAN+rVV10+SOC single point with density of states (10 atoms, 96 k-points, 768-point k-mesh for the density of states): 61 s on 16 vCPUs (AMD EPYC).", "Together these used 2.3 vCPU-hours."]}}